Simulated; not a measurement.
{"subject": "A step of wet etching: the Ge–Ge bond of Ge(OH)₂F–GeH₃, attacked in water by water, with 3 further water molecules", "context": "The cluster is a free molecule that stands for one site of germanium, with no lattice to hold it. The etchant is met in rinses and every aqueous bath. Clusters and etchants are crossed systematically, so this needn't be a workable etch, and one step's rate isn't a film's etch rate.", "cluster_smiles": "[OH][Ge:1]([OH])([F])[GeH3:2]", "etchant_smiles": "[OH2:3]", "numbered_atoms": "1 is the centre, 2 leaves it, and 3 or an atom like it attacks. Protons on N, O, S and halogens are free to move, so the names are of the starting forms.", "total_charge": 0, "method": {"search": "A learned potential (OrbMol-v2), with a correction for the solvent that we fitted to DFT, searched at random for the complexes, intermediates and saddles, with protons passing directly or by way of the other molecules. It kept only paths on which the named etchant breaks the named bond, though a water may bind the centre too, and which leave the cluster's other bonds whole. So an attack by another of the molecules, on another bond or on a capping group may be faster. Most of that search ran on a quicker network that we taught to copy the potential, which then refined the lowest. All structures are closed shells, so no path by way of radicals, or of the solid's own electrons and holes, was searched.", "structures_and_vibrations": "B3LYP-D4 in PySCF, in a C-PCM continuum of water with SMD's radii (but at least 2 Å for metals), then converged the lowest candidates, followed each saddle downhill to both its ends by relaxations in short steps, and gave the vibrations, by differences of its forces. Its basis is def2-SVP on H to F, and def2-TZVP on heavier atoms without the main groups' f functions, with diffuse functions on N, chalcogens and halogens. Every structure, vibration and energy here is from DFT or beyond. ", "energies": "Final energies are single points by PySCF, in the def2-TZVPD basis with density fitting, in SMD's continuum of water at 25 °C, with SMD18's radii for Br and I and at least 2 Å for each metal. Elements past Kr have def2's scalar-relativistic core potentials, and there is no other relativity, no spin–orbit coupling and no counterpoise correction. The second continuum is C-PCM, with 1.2 times the van der Waals radii (1.32 Å for H, and at least 2.4 Å for metals) and no surface tensions. The values in a vacuum are on the same structures. There most ions with two or more negative charges don't bind their last electrons, which only the basis holds in. CCSD(T) is a composite estimate of its basis limit in a vacuum, with ωB97M-V's solvation energy added: Hartree–Fock in quadruple zeta, MP2's correlation extrapolated from triple and quadruple zeta (both by PySCF), and Psi4's DLPNO-CCSD(T) less its local MP2 in triple zeta, with its normal cut-offs, but for a tight one on pairs and looser ones on triples. The bases are jun-cc-pV(n+d)Z for H, B to F and Al to Cl, cc-pwCVnZ for the d block, and aug-cc-pwCVnZ less its highest diffuse shell for the heavier p block, with core potentials from Cu on. The d block's outer cores and the heavier p block's d shells are correlated, and other cores are frozen. On 14 small reactions of ours, the local approximation was 0.014 eV (0.6% of their mean size) from canonical CCSD(T) on average, and at most 0.04 eV (3%), and bound every complex a little too weakly.", "charges_and_bond_orders": "Charges, Wiberg's bond orders (both in intrinsic atomic orbitals) and frontier levels are ωB97M-V's in SMD. Atoms are numbered by their lines in that point's own structure, and angles are in degrees.", "free_energies": "A free energy adds to each method's energy the zero-point and thermal terms of a rigid rotor and harmonic oscillator, with Grimme's free-rotor entropy for soft modes, at 1 mol/L. Each state is the lowest arrangement that was found for it, with no symmetry number or entropy of conformers, so values are for one bond. Changes of conformer and of hydrogen bonds, the moves of protons away from an intermediate's centre or within the reactants' and products' complexes, and a metal's uptake of water are all taken to be fast.", "barriers_and_rates": "The barrier is the largest rise in free energy along the path, from the separate reactants, their complex, or any intermediate that is reached before that rise's top. B3LYP-D4, with estimated thermal terms, judges which minima off the path are so reached. But where such a minimum seemed deep enough to raise the barrier, and its way in lay within about 30 kJ/mol of that top, ωB97M-V at 25 °C settles it for all methods. Every method's barrier is along the path that is lowest by ωB97M-V, which needn't be its own lowest. Rates are Eyring's, with no tunnelling or recrossing. The continuum is that of pure water at 25 °C at every temperature, which is a rough stand-in for a hot or concentrated bath, and its own entropy is counted in the energy. Bringing molecules together costs a gas's entropy here, so a barrier from the separate reactants probably grows too fast with temperature, by roughly 15 kJ/mol in 100 K, and these rates give no reliable activation energy."}, "known_errors": "These calculations missed their check against measurements, in every method. On 31 measured rates of molecules in water, ωB97M-V's barriers are 13 kJ/mol (17%) off on average, which is over a hundredfold in rate. It orders 49 of 53 clearly different pairs of molecules' rates rightly, but its differences are about as far off as the measured ones are large. Against 19 etch rates of Si, Ge and their compounds, each taken as one site's barrier, it's 27 kJ/mol (30%) off, and orders only 16 of 21 clear pairs rightly, so it doesn't predict selectivities. Its 22 activation energies are 30 kJ/mol (51%) too low on average. No molecule tested an oxidation, fluoride's attack on Si, or any bond of Si or Ge but Si–O, and nothing tested HfO₂, ZrO₂, a low-k film or any III–V compound but AlN. For bonds of Ge, ωB97M-V rightly makes SiGe slower than Si in TMAH, but with a barrier 40 kJ/mol (46%) too high. That of Ge in H₂O₂ is 57 (83%) too high, which wrongly makes it slower than Si there, though it really etches far faster. In our own tests, three new searches in place of the one, with an earlier and less thorough way of following them up, moved 102 barriers by 4 kJ/mol (6%) on average, 13 of them by over 10, and by at most 26. Converging and vibrating the structures again in a triple-zeta basis on every atom moved 21 smaller cases' barriers by 1.2 kJ/mol (1.4%) on average, and by at most 4. The forces leave out the grid's response. Adding it, on a finer grid, moved 34 structures' free energies by 0.3 kJ/mol on average (0.4% of a typical barrier), and by at most 3.", "separate_reactants": {"about": "The zero of every level is the cluster alone at 1 mol/L, and the etchant together with its waters at 13.8 mol/L, which is pure water's 55.3 shared among such clusters, each in the continuum.", "cluster": {"centre": "Ge2", "centre's_charge": 1.41, "centre's_neighbours": [{"atoms": "Ge2–Ge5", "group": "GeH₃, which leaves", "length_ang": 2.443, "bond_order": 0.9, "charge": 0.3}, {"atoms": "Ge2–O1", "group": "OH", "length_ang": 1.79, "bond_order": 0.78, "charge": -0.87, "hydrogen_bonds_accepted": 0, "angle_from_the_leaving_atom": 120}, {"atoms": "Ge2–O3", "group": "OH", "length_ang": 1.791, "bond_order": 0.78, "charge": -0.87, "hydrogen_bonds_accepted": 0, "angle_from_the_leaving_atom": 121}, {"atoms": "Ge2–F4", "group": "F", "length_ang": 1.803, "bond_order": 0.58, "charge": -0.61, "hydrogen_bonds_accepted": 0, "angle_from_the_leaving_atom": 109}], "highest_filled_eV": -10.371, "lowest_empty_eV": 0.717}, "etchant_with_its_waters": {"molecules": "4 H₂O", "highest_filled_eV": -11.552}}, "mechanism": "associative: the centre takes a new group, and the bond breaks afterwards", "lowest_path_found": [{"point": "the reactants' complex", "molecules": "Ge₂H₅O₂F + 4 H₂O", "free_energy_at_25_C_kJ_per_mol": {"ωB97M-V": 18.0, "PBE0-D3(BJ)": 13.5, "r²SCAN-D4": 12.9, "LC-ωPBE-D3(BJ)": 17.9, "ωB97M-V in C-PCM": 17.2}, "energy_without_thermal_terms_by_ωB97M-V_kJ_per_mol": -34.2, "centre": "Ge2", "centre's_charge": 1.4, "centre's_neighbours": [{"atoms": "Ge2–Ge5", "group": "GeH₃, which leaves", "length_ang": 2.438, "bond_order": 0.91, "charge": 0.29}, {"atoms": "Ge2–O1", "group": "OH", "length_ang": 1.795, "bond_order": 0.77, "charge": -0.86, "hydrogen_bonds_accepted": 1, "angle_from_the_leaving_atom": 113}, {"atoms": "Ge2–O3", "group": "OH", "length_ang": 1.786, "bond_order": 0.79, "charge": -0.9, "hydrogen_bonds_accepted": 0, "angle_from_the_leaving_atom": 120}, {"atoms": "Ge2–F4", "group": "F", "length_ang": 1.797, "bond_order": 0.59, "charge": -0.6, "hydrogen_bonds_accepted": 0, "angle_from_the_leaving_atom": 110}]}, {"point": "saddle 1", "what": "Between the two ends of its descents, Ge2–O7 forms, H19 moves from O7 to O8 and H20 moves from O8 to O6.", "unstable_mode_per_cm": "689i", "that_mode_mostly_changes": ["O6–H20", "O8–H20"], "free_energy_at_25_C_kJ_per_mol": {"ωB97M-V": 63.9, "PBE0-D3(BJ)": 56.0, "r²SCAN-D4": 42.2, "LC-ωPBE-D3(BJ)": 61.7, "ωB97M-V in C-PCM": 61.7}, "energy_without_thermal_terms_by_ωB97M-V_kJ_per_mol": 11.8, "centre": "Ge2", "centre's_charge": 1.37, "centre's_neighbours": [{"atoms": "Ge2–Ge5", "group": "GeH₃, which leaves", "length_ang": 2.438, "bond_order": 0.9, "charge": 0.25}, {"atoms": "Ge2–O1", "group": "OH", "length_ang": 1.844, "bond_order": 0.67, "charge": -0.84, "hydrogen_bonds_accepted": 1, "angle_from_the_leaving_atom": 123}, {"atoms": "Ge2–O3", "group": "OH", "length_ang": 1.838, "bond_order": 0.68, "charge": -0.84, "hydrogen_bonds_accepted": 1, "angle_from_the_leaving_atom": 122}, {"atoms": "Ge2–F4", "group": "F", "length_ang": 1.901, "bond_order": 0.45, "charge": -0.68, "hydrogen_bonds_accepted": 0, "angle_from_the_leaving_atom": 92}, {"atoms": "Ge2–O7", "group": "OH", "length_ang": 1.975, "bond_order": 0.49, "charge": -0.87, "hydrogen_bonds_accepted": 1, "angle_from_the_leaving_atom": 98}], "other_changing_bonds": [{"atoms": "O6–H20", "length_ang": 1.226, "bond_order": 0.41}, {"atoms": "O7–H19", "length_ang": 1.482, "bond_order": 0.23}, {"atoms": "O8–H19", "length_ang": 1.049, "bond_order": 0.61}, {"atoms": "O8–H20", "length_ang": 1.198, "bond_order": 0.43}]}, {"point": "intermediate 1", "what": "an adduct", "molecules": "Ge₂H₆O₃F⁻ + H₃O⁺ + 2 H₂O", "free_energy_at_25_C_kJ_per_mol": {"ωB97M-V": 58.7, "PBE0-D3(BJ)": 52.6, "r²SCAN-D4": 41.4, "LC-ωPBE-D3(BJ)": 58.1, "ωB97M-V in C-PCM": 52.4}, "energy_without_thermal_terms_by_ωB97M-V_kJ_per_mol": 0.3, "centre": "Ge2", "centre's_charge": 1.37, "centre's_neighbours": [{"atoms": "Ge2–Ge5", "group": "GeH₃, which leaves", "length_ang": 2.438, "bond_order": 0.9, "charge": 0.25}, {"atoms": "Ge2–O1", "group": "OH", "length_ang": 1.838, "bond_order": 0.68, "charge": -0.85, "hydrogen_bonds_accepted": 1, "angle_from_the_leaving_atom": 123}, {"atoms": "Ge2–O3", "group": "OH", "length_ang": 1.848, "bond_order": 0.66, "charge": -0.82, "hydrogen_bonds_accepted": 1, "angle_from_the_leaving_atom": 124}, {"atoms": "Ge2–F4", "group": "F", "length_ang": 1.965, "bond_order": 0.4, "charge": -0.69, "hydrogen_bonds_accepted": 0, "angle_from_the_leaving_atom": 88}, {"atoms": "Ge2–O7", "group": "OH", "length_ang": 1.905, "bond_order": 0.57, "charge": -0.88, "hydrogen_bonds_accepted": 1, "angle_from_the_leaving_atom": 100}]}, {"point": "saddle 2", "what": "Between the two ends of its descents, Ge2–Ge5 breaks.", "unstable_mode_per_cm": "69i", "that_mode_mostly_changes": ["Ge2–Ge5"], "free_energy_at_25_C_kJ_per_mol": {"ωB97M-V": 163.6, "PBE0-D3(BJ)": 155.1, "r²SCAN-D4": 149.1, "LC-ωPBE-D3(BJ)": 175.2, "ωB97M-V in C-PCM": 164.0}, "energy_without_thermal_terms_by_ωB97M-V_kJ_per_mol": 119.0, "centre": "Ge2", "centre's_charge": 1.83, "centre's_neighbours": [{"atoms": "Ge2–Ge5", "group": "GeH₃, which leaves", "length_ang": 3.565, "bond_order": 0.09, "charge": -0.35}, {"atoms": "Ge2–O1", "group": "OH", "length_ang": 1.764, "bond_order": 0.81, "charge": -0.84, "hydrogen_bonds_accepted": 0, "angle_from_the_leaving_atom": 81}, {"atoms": "Ge2–O3", "group": "OH", "length_ang": 1.768, "bond_order": 0.79, "charge": -0.83, "hydrogen_bonds_accepted": 1, "angle_from_the_leaving_atom": 68}, {"atoms": "Ge2–F4", "group": "F", "length_ang": 1.76, "bond_order": 0.63, "charge": -0.58, "hydrogen_bonds_accepted": 0, "angle_from_the_leaving_atom": 169}, {"atoms": "Ge2–O9", "group": "OH", "length_ang": 1.781, "bond_order": 0.73, "charge": -0.82, "hydrogen_bonds_accepted": 1, "angle_from_the_leaving_atom": 83}]}, {"point": "intermediate 2", "what": "an intermediate with the bond broken and a new group on the centre", "molecules": "GeH₃O₃F + GeH₃⁻ + H₃O⁺ + 2 H₂O", "free_energy_at_25_C_kJ_per_mol": {"ωB97M-V": 159.0, "PBE0-D3(BJ)": 149.2, "r²SCAN-D4": 142.4, "LC-ωPBE-D3(BJ)": 169.0, "ωB97M-V in C-PCM": 161.2}, "energy_without_thermal_terms_by_ωB97M-V_kJ_per_mol": 119.9, "centre": "Ge2", "centre's_charge": 1.86, "centre's_neighbours": [{"atoms": "Ge2–Ge5", "group": "GeH₃, which leaves", "length_ang": 3.938, "bond_order": 0, "charge": -0.34}, {"atoms": "Ge2–O1", "group": "OH", "length_ang": 1.763, "bond_order": 0.81, "charge": -0.85, "hydrogen_bonds_accepted": 0, "angle_from_the_leaving_atom": 83}, {"atoms": "Ge2–O3", "group": "OH", "length_ang": 1.756, "bond_order": 0.81, "charge": -0.84, "hydrogen_bonds_accepted": 1, "angle_from_the_leaving_atom": 55}, {"atoms": "Ge2–F4", "group": "F", "length_ang": 1.754, "bond_order": 0.64, "charge": -0.57, "hydrogen_bonds_accepted": 0, "angle_from_the_leaving_atom": 160}, {"atoms": "Ge2–O9", "group": "OH", "length_ang": 1.778, "bond_order": 0.74, "charge": -0.82, "hydrogen_bonds_accepted": 1, "angle_from_the_leaving_atom": 88}], "imaginary_modes_counted_as_real_per_cm": ["7i"]}, {"point": "saddle 3", "what": "Between the two ends of its descents, H21 moves from O9 to Ge5.", "unstable_mode_per_cm": "440i", "that_mode_mostly_changes": ["Ge5–H21", "O9–H21"], "free_energy_at_25_C_kJ_per_mol": {"ωB97M-V": 158.3, "PBE0-D3(BJ)": 148.2, "r²SCAN-D4": 138.9, "LC-ωPBE-D3(BJ)": 165.3, "ωB97M-V in C-PCM": 162.8}, "energy_without_thermal_terms_by_ωB97M-V_kJ_per_mol": 121.8, "note": "By ωB97M-V, with the thermal terms, it lies under a neighbouring minimum, and so is no barrier from that side.", "centre": "Ge2", "centre's_charge": 1.85, "centre's_neighbours": [{"atoms": "Ge2–Ge5", "group": "GeH₃, which leaves", "length_ang": 4.367, "bond_order": 0, "charge": -0.2}, {"atoms": "Ge2–O1", "group": "OH", "length_ang": 1.754, "bond_order": 0.83, "charge": -0.85, "hydrogen_bonds_accepted": 0, "angle_from_the_leaving_atom": 58}, {"atoms": "Ge2–O3", "group": "OH", "length_ang": 1.759, "bond_order": 0.82, "charge": -0.85, "hydrogen_bonds_accepted": 0, "angle_from_the_leaving_atom": 154}, {"atoms": "Ge2–F4", "group": "F", "length_ang": 1.773, "bond_order": 0.6, "charge": -0.56, "hydrogen_bonds_accepted": 1, "angle_from_the_leaving_atom": 97}, {"atoms": "Ge2–O7", "group": "OH", "length_ang": 1.761, "bond_order": 0.79, "charge": -0.84, "hydrogen_bonds_accepted": 1, "angle_from_the_leaving_atom": 66}], "other_changing_bonds": [{"atoms": "Ge5–H21", "length_ang": 1.966, "bond_order": 0.41}, {"atoms": "O9–H21", "length_ang": 1.141, "bond_order": 0.49}]}, {"point": "the products' complex", "molecules": "GeH₃O₃F + GeH₄ + 3 H₂O", "free_energy_at_25_C_kJ_per_mol": {"ωB97M-V": 26.9, "PBE0-D3(BJ)": 31.8, "r²SCAN-D4": 22.6, "LC-ωPBE-D3(BJ)": 26.1, "ωB97M-V in C-PCM": 29.4}, "energy_without_thermal_terms_by_ωB97M-V_kJ_per_mol": -15.5, "centre": "Ge2", "centre's_charge": 1.85, "centre's_neighbours": [{"atoms": "Ge2–Ge5", "group": "GeH₄, which leaves", "length_ang": 4.631, "bond_order": 0, "charge": 0.39}, {"atoms": "Ge2–O1", "group": "OH", "length_ang": 1.754, "bond_order": 0.83, "charge": -0.89, "hydrogen_bonds_accepted": 0}, {"atoms": "Ge2–O3", "group": "OH", "length_ang": 1.755, "bond_order": 0.82, "charge": -0.88, "hydrogen_bonds_accepted": 0}, {"atoms": "Ge2–F4", "group": "F", "length_ang": 1.758, "bond_order": 0.63, "charge": -0.57, "hydrogen_bonds_accepted": 0}, {"atoms": "Ge2–O7", "group": "OH", "length_ang": 1.778, "bond_order": 0.75, "charge": -0.83, "hydrogen_bonds_accepted": 1}], "imaginary_modes_counted_as_real_per_cm": ["138i", "40i"]}], "barrier": {"at_25_C_kJ_per_mol": {"ωB97M-V": 163.6, "PBE0-D3(BJ)": 155.1, "r²SCAN-D4": 149.1, "LC-ωPBE-D3(BJ)": 175.2, "ωB97M-V in C-PCM": 164.0}, "range_over_the_methods_kJ_per_mol": 26.1, "that_range_as_percent_of_ωB97M-V's_barrier": 16, "by_ωB97M-V_it_runs": "from the separate reactants to saddle 2", "its_parts_by_ωB97M-V_kJ_per_mol": {"energy_in_a_vacuum": 117.2, "the_continuum": 1.8, "zero_point_energy": -0.4, "thermal_enthalpy": -1.8, "minus_T_times_entropy": 46.8}, "the_same_rise_by_the_structures'_B3LYP-D4_kJ_per_mol": 177.7}, "rates": [{"celsius": 25, "barrier_by_ωB97M-V_kJ_per_mol": 163.6, "log10_of_the_rate_per_second_in_pure_water": {"ωB97M-V": -15.9, "PBE0-D3(BJ)": -14.4, "r²SCAN-D4": -13.3, "LC-ωPBE-D3(BJ)": -17.9, "ωB97M-V in C-PCM": -15.9}}, {"celsius": 80, "barrier_by_ωB97M-V_kJ_per_mol": 173.0, "log10_of_the_rate_per_second_in_pure_water": {"ωB97M-V": -12.7, "PBE0-D3(BJ)": -11.5, "r²SCAN-D4": -10.6, "LC-ωPBE-D3(BJ)": -14.4, "ωB97M-V in C-PCM": -12.8}}, {"celsius": 160, "barrier_by_ωB97M-V_kJ_per_mol": 186.9, "log10_of_the_rate_per_second_in_pure_water": {"ωB97M-V": -9.6, "PBE0-D3(BJ)": -8.6, "r²SCAN-D4": -7.8, "LC-ωPBE-D3(BJ)": -11.0, "ωB97M-V in C-PCM": -9.6}}], "another_path": {"mechanism": "direct: no adduct of the new group was found to lie on the path", "points": ["the reactants' complex", {"point": "saddle 4", "what": "Between the two ends of its descents, Ge2–O9 forms, Ge2–Ge5 breaks, H20 moves from O6 to O8 and H21 moves from O9 to O6.", "unstable_mode_per_cm": "57i", "that_mode_mostly_changes": ["Ge2–Ge5"], "free_energy_at_25_C_kJ_per_mol": {"ωB97M-V": 169.3, "PBE0-D3(BJ)": 159.5, "r²SCAN-D4": 152.3, "LC-ωPBE-D3(BJ)": 179.7, "ωB97M-V in C-PCM": 169.9}, "energy_without_thermal_terms_by_ωB97M-V_kJ_per_mol": 123.3, "centre": "Ge2", "centre's_charge": 1.81, "centre's_neighbours": [{"atoms": "Ge2–Ge5", "group": "GeH₃, which leaves", "length_ang": 3.6, "bond_order": 0.08, "charge": -0.36}, {"atoms": "Ge2–O1", "group": "OH", "length_ang": 1.771, "bond_order": 0.79, "charge": -0.86, "hydrogen_bonds_accepted": 0, "angle_from_the_leaving_atom": 80}, {"atoms": "Ge2–O3", "group": "OH", "length_ang": 1.758, "bond_order": 0.82, "charge": -0.87, "hydrogen_bonds_accepted": 0, "angle_from_the_leaving_atom": 89}, {"atoms": "Ge2–F4", "group": "F", "length_ang": 1.762, "bond_order": 0.62, "charge": -0.58, "hydrogen_bonds_accepted": 0, "angle_from_the_leaving_atom": 167}, {"atoms": "Ge2–O9", "group": "OH", "length_ang": 1.78, "bond_order": 0.75, "charge": -0.83, "hydrogen_bonds_accepted": 1, "angle_from_the_leaving_atom": 67}], "other_changing_bonds": [{"atoms": "O6–H20", "length_ang": 1.376, "bond_order": 0.28}, {"atoms": "O8–H20", "length_ang": 1.087, "bond_order": 0.55}]}, "intermediate 2", "saddle 3", "the products' complex"], "barrier_at_25_C_kJ_per_mol": {"ωB97M-V": 169.3, "PBE0-D3(BJ)": 159.5, "r²SCAN-D4": 152.3, "LC-ωPBE-D3(BJ)": 179.7, "ωB97M-V in C-PCM": 169.9}}, "other_minima": [{"point": "intermediate 3", "what": "an adduct", "molecules": "Ge₂H₇O₃F + 3 H₂O", "free_energy_at_25_C_kJ_per_mol": {"ωB97M-V": 24.7, "PBE0-D3(BJ)": 26.3, "r²SCAN-D4": 20.1, "LC-ωPBE-D3(BJ)": 28.7, "ωB97M-V in C-PCM": 19.9}, "energy_without_thermal_terms_by_ωB97M-V_kJ_per_mol": -28.6, "centre": "Ge2", "centre's_charge": 1.37, "centre's_neighbours": [{"atoms": "Ge2–Ge5", "group": "GeH₃, which leaves", "length_ang": 2.438, "bond_order": 0.91, "charge": 0.3}, {"atoms": "Ge2–O1", "group": "OH", "length_ang": 1.816, "bond_order": 0.72, "charge": -0.84, "hydrogen_bonds_accepted": 1, "angle_from_the_leaving_atom": 122}, {"atoms": "Ge2–O3", "group": "OH", "length_ang": 1.812, "bond_order": 0.73, "charge": -0.83, "hydrogen_bonds_accepted": 1, "angle_from_the_leaving_atom": 123}, {"atoms": "Ge2–F4", "group": "F", "length_ang": 1.84, "bond_order": 0.52, "charge": -0.64, "hydrogen_bonds_accepted": 0, "angle_from_the_leaving_atom": 102}, {"atoms": "Ge2–O7", "group": "OH₂", "length_ang": 2.324, "bond_order": 0.23, "charge": -0.74, "hydrogen_bonds_accepted": 0, "angle_from_the_leaving_atom": 85}]}], "net_reaction": {"about": "That bond's reaction with the neutral reagent, between separate molecules in the continuum with no explicit water, each at 1 mol/L but for water, which is pure. Against eight measured equilibria, ωB97M-V's net reactions are 28 kJ/mol (109%) too favourable for the four in which HF replaces a borate's OH, and 6 (47%) off on average for the rest.", "smiles": "O + [OH][Ge]([OH])([F])[GeH3] >> [GeH4] + [OH][Ge]([OH])([OH])[F]", "free_energy_at_25_C_kJ_per_mol": {"ωB97M-V": -0.4, "PBE0-D3(BJ)": 8.3, "r²SCAN-D4": -2.2, "LC-ωPBE-D3(BJ)": -0.4, "CCSD(T)": 1.1, "ωB97M-V in C-PCM": -10.3}, "energy_without_thermal_terms_by_ωB97M-V_kJ_per_mol": 19.2}, "other_saddles_or_held_points": {"about": "These are the structures' own B3LYP-D4 energies, with no thermal terms, above the reactants' complex. None is on the paths above.", "list": [{"between": ["the reactants' complex", "intermediate 3"], "is_a_saddle": true, "energy_kJ_per_mol": 17.6, "changing_bonds_ang": ["Ge–O 3.06"]}, {"between": ["the reactants' complex", "a side reaction's product"], "is_a_saddle": true, "energy_kJ_per_mol": 94.3, "changing_bonds_ang": ["O–Ge 1.98", "Ge–O 3.32"]}, {"between": ["intermediate 3", "intermediate 2"], "is_a_saddle": true, "energy_kJ_per_mol": 175.6, "changing_bonds_ang": ["Ge–Ge 3.49"]}]}, "starts_in_the_search": 8425, "doubts": ["Some of these results are doubtful; see the notes after them."], "series": ["Ge–GeH₃, with OH or F on the centre, in which what changes is the number of F groups on the centre", "Ge(OH)₂F–GeH₃ with each etchant"], "structures_ang": {"the separate cluster": ["O 2.155 -0.549 -0.336", "Ge 0.568 0.272 -0.452", "O 1.123 1.946 -0.140", "F 0.246 0.279 -2.225", "Ge -1.378 -0.630 0.718", "H 2.073 -1.516 -0.297", "H 0.387 2.571 -0.043", "H -1.599 -2.041 0.162", "H -1.027 -0.641 2.210", "H -2.547 0.309 0.402"], "the reactants' complex": ["O -0.982 0.668 1.283", "Ge -1.602 -0.725 0.336", "O -1.797 -0.234 -1.370", "F -3.334 -0.813 0.804", "Ge -0.500 -2.830 0.881", "O 2.302 -0.285 -0.721", "O 0.460 1.155 -2.066", "O 1.666 0.250 1.884", "O -0.630 2.888 -0.226", "H 0.707 0.451 1.754", "H -0.996 0.239 -1.711", "H 0.750 -2.922 -0.002", "H -1.493 -3.957 0.570", "H -0.141 -2.781 2.371", "H -0.952 1.515 0.757", "H 2.122 -0.096 0.235", "H -0.225 2.392 -0.977", "H 1.188 0.635 -1.629", "H 0.750 1.329 -2.974", "H 2.057 1.073 2.215", "H 2.093 -1.227 -0.826", "H -1.442 3.274 -0.587"], "saddle 1": ["O 0.175 -1.653 0.390", "Ge 0.040 0.034 1.122", "O 0.736 1.385 0.087", "F 1.823 -0.221 1.732", "Ge -0.790 0.426 3.380", "O 0.744 -1.259 -2.204", "O -1.686 0.176 0.173", "O -1.331 -0.019 -2.318", "O 2.501 0.701 -1.849", "H -0.719 -1.987 0.213", "H 0.024 1.780 -0.442", "H -0.814 -0.918 4.133", "H 0.156 1.397 4.109", "H -2.211 1.015 3.340", "H 0.664 -1.546 -1.250", "H 1.479 -0.575 -2.183", "H -2.035 -0.556 -2.717", "H -2.198 0.947 0.464", "H -1.558 0.092 -1.300", "H -0.305 -0.637 -2.333", "H 1.956 1.004 -1.076", "H 3.347 0.413 -1.472"], "intermediate 1": ["O 0.914 -1.561 0.252", "Ge 0.048 -0.222 1.167", "O 0.469 1.459 0.526", "F 1.689 -0.048 2.233", "Ge -1.176 -0.605 3.240", "O 1.672 -0.854 -2.250", "O -1.390 -0.239 -0.082", "O -1.744 1.087 -2.330", "O 0.750 1.522 -2.005", "H 1.730 -1.776 0.732", "H 1.256 1.773 1.000", "H -0.511 -1.759 4.013", "H -1.111 0.677 4.090", "H -2.647 -0.957 2.951", "H 1.430 -1.177 -1.338", "H 2.637 -0.923 -2.305", "H -1.709 0.530 -1.494", "H -1.987 -0.982 0.088", "H -0.234 1.410 -2.285", "H -1.960 0.473 -3.049", "H 0.689 1.568 -0.972", "H 1.185 0.605 -2.182"], "saddle 2": ["O -2.694 -1.897 -0.986", "Ge -1.901 -0.953 0.275", "O -0.498 -1.594 1.137", "F -3.148 -0.960 1.517", "Ge 0.906 -1.448 -1.866", "O 0.311 2.032 1.048", "O 2.288 1.862 -0.562", "O 0.705 0.250 2.821", "O -1.650 0.763 -0.131", "H -2.100 -2.046 -1.744", "H 0.186 -1.700 0.413", "H 0.113 -1.452 -3.248", "H 1.794 -0.164 -2.230", "H 2.005 -2.511 -2.309", "H 0.501 1.368 1.821", "H 1.110 1.990 0.398", "H 2.111 1.110 -1.168", "H 2.379 2.637 -1.140", "H 0.192 0.385 3.635", "H 0.263 -0.495 2.348", "H -0.477 1.638 0.561", "H -2.395 1.186 -0.592"], "intermediate 2": ["O -2.852 -1.703 -1.003", "Ge -2.076 -0.864 0.339", "O -0.600 -1.557 0.989", "F -3.275 -0.978 1.613", "Ge 1.208 -1.574 -1.714", "O 0.306 2.011 1.064", "O 2.169 1.974 -0.682", "O 0.820 0.107 2.670", "O -1.816 0.867 0.026", "H -2.231 -1.860 -1.737", "H 0.068 -1.638 0.214", "H 0.440 -1.575 -3.111", "H 2.106 -0.292 -2.066", "H 2.321 -2.631 -2.143", "H 0.549 1.294 1.771", "H 1.049 2.009 0.347", "H 2.126 1.132 -1.187", "H 2.074 2.674 -1.348", "H 0.403 0.196 3.542", "H 0.300 -0.586 2.194", "H -0.531 1.669 0.627", "H -2.557 1.325 -0.406"], "saddle 3": ["O -1.451 0.049 -1.817", "Ge -1.028 -1.390 -0.909", "O -2.305 -2.534 -1.301", "F 0.480 -2.059 -1.558", "Ge 0.537 2.552 0.132", "O -2.073 0.693 1.979", "O -0.658 -1.197 0.803", "O 3.048 -1.095 -0.828", "O 1.753 -0.084 1.205", "H -0.915 0.837 -1.579", "H -2.248 -3.358 -0.789", "H -0.113 2.346 -1.309", "H -0.805 2.979 0.874", "H 1.118 3.998 -0.114", "H -3.010 0.703 1.727", "H 0.897 -0.599 1.151", "H 2.291 -1.552 -1.240", "H -1.244 -0.504 1.244", "H 3.683 -1.796 -0.612", "H -1.712 1.533 1.636", "H 1.421 0.945 0.841", "H 2.332 -0.466 0.463"], "the products' complex": ["O -0.417 1.634 -1.614", "Ge -0.799 -0.016 -2.070", "O -2.350 -0.654 -1.552", "F -0.899 0.022 -3.825", "Ge 2.858 0.632 0.695", "O -2.151 -0.607 1.152", "O 0.464 -1.197 -1.659", "O 0.091 -2.113 0.988", "O -1.290 1.999 0.891", "H -0.715 1.823 -0.675", "H -2.405 -0.676 -0.558", "H 2.818 0.619 -0.843", "H 4.103 1.405 1.167", "H 2.928 -0.815 1.216", "H -2.814 -0.947 1.772", "H -1.620 1.091 1.098", "H 0.837 -1.783 1.514", "H 1.361 -0.821 -1.720", "H 0.301 -1.841 0.067", "H -1.356 -1.198 1.231", "H 1.592 1.311 1.240", "H -0.536 2.131 1.487"], "saddle 4": ["O -2.435 -2.540 0.125", "Ge -1.777 -1.031 0.777", "O -0.329 -1.221 1.757", "F -3.008 -0.668 1.985", "Ge 0.243 -1.363 -2.184", "O -0.841 2.696 0.717", "O 1.967 -0.189 0.649", "O 1.598 2.350 0.696", "O -1.858 0.399 -0.280", "H -1.924 -2.837 -0.649", "H 0.492 -0.852 1.346", "H 0.443 -0.972 -3.714", "H 1.797 -1.208 -1.803", "H 0.318 -2.938 -2.403", "H 1.784 1.342 0.651", "H -1.163 2.807 1.627", "H 1.957 -0.555 -0.265", "H 2.799 -0.489 1.051", "H 1.963 2.756 -0.111", "H 0.522 2.508 0.709", "H -1.265 1.862 0.377", "H -1.283 0.145 -1.056"], "intermediate 3": ["O 0.175 -1.596 0.417", "Ge 0.278 0.002 1.273", "O 0.872 1.299 0.156", "F 1.975 -0.293 1.918", "Ge -0.962 0.456 3.322", "O 0.660 -1.417 -2.316", "O -1.768 0.265 0.202", "O -1.551 0.144 -2.461", "O 2.554 0.594 -1.917", "H 0.874 -2.184 0.750", "H 0.137 1.747 -0.293", "H -1.868 -0.755 3.579", "H 0.052 0.648 4.458", "H -1.792 1.725 3.088", "H 0.488 -1.570 -1.358", "H 1.400 -0.767 -2.305", "H -2.269 -0.337 -2.899", "H -2.198 1.111 0.406", "H -1.731 0.220 -0.798", "H -0.754 -0.447 -2.531", "H 2.031 0.873 -1.128", "H 3.399 0.280 -1.561"]}, "notes_on_the_results": {"doubts": ["For the products' complex: a further imaginary mode of 138i cm⁻¹ remained, though it was pushed along that mode and relaxed again."]}, "run_times": ["search by a learned potential (OrbMol-v2) plus a model of solvation, 2 runs (12 to 22 atoms): 287 to 896 s each on 16 vCPUs (AMD EPYC, Intel Xeon).", "convergence of saddles, with the descents to their ends, by B3LYP-D4 in C-PCM water, in PySCF, 7 runs (22 atoms): 393 to 734 s each on 8 vCPUs (AMD EPYC, Intel Xeon).", "relaxation of the lowest candidates by B3LYP-D4 in C-PCM water, in PySCF, 7 runs (22 atoms): 118 to 1,646 s each on 8 vCPUs (AMD EPYC, Intel Xeon).", "vibrations by B3LYP-D4 in C-PCM water, in PySCF, 9 runs (22 atoms): 478 to 841 s each on 16 vCPUs (AMD EPYC, Intel Xeon).", "def2-TZVPD single points in PySCF, in four functionals in SMD water, and in ωB97M-V also in C-PCM and a vacuum, 15 runs (3 to 22 atoms): 18 to 869 s each on 4 vCPUs (AMD EPYC, Intel Xeon).", "search by a learned potential (OrbMol-v2) plus a model of solvation, 4 runs (3 to 10 atoms): 10 to 206 s each on 4 vCPUs (AMD EPYC).", "relaxation of the lowest candidates by B3LYP-D4 in C-PCM water, in PySCF, 5 runs (3 to 12 atoms): 17 to 233 s each on 4 vCPUs (AMD EPYC).", "vibrations by B3LYP-D4 in C-PCM water, in PySCF, 5 runs (3 to 12 atoms): 7 to 235 s each on 4 vCPUs (AMD EPYC, Intel Xeon)."]}